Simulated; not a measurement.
{"formula": "YScSe3", "space_group": "C2/m", "property": "point defect", "of": {"defect": "Se vacancy", "site": ["Se", "4i", 0.25, 0, 0.743]}, "method": {"name": "DD-RSH-CAM supercell at one k-point, with the atoms held where r²SCAN+rVV10 left them after a search in PBEsol, and corrected for its size", "program": "VASP 6.6.1, with our DFT code for the band gap and the permittivities, and pydefect 0.10.1 for the correction", "known_error": "Seven anion vacancies' levels were 0.2 eV from measured ones on average."}, "notes": ["A shallow level's depth isn't the hybrid's own, since the model takes its mass and permittivity from the study in r²SCAN."], "caution": "Some of these results are doubtful; see the notes after them.", "structure": {"cell": {"a": 6.822, "b": 12.063, "c": 6.68, "beta": 109.79}, "sites": [["Y", "4g", 0, 0.3318, 0], ["Sc", "2a", 0, 0, 0], ["Sc", "2d", 0, 0.5, 0.5], ["Se", "4i", 0.25, 0, 0.743], ["Se", "8j", 0.244, 0.156, 0.2535]], "relaxed_in": "r²SCAN+rVV10", "starting_structure": "a calculated one from the Alexandria database"}, "values": {"host_band_gap_eV": 1.7, "stable_charges": [2, 1, 0], "further_charges_may_be_stable": true, "transition_levels": [{"charges": "+2/+1", "above_valence_band_eV": 1.65, "below_conduction_band_eV": 0.05, "kind": "shallow donor"}, {"charges": "+1/0", "above_valence_band_eV": 1.69, "below_conduction_band_eV": 0.01, "kind": "shallow donor"}]}, "ground_state": {"method": "r²SCAN+rVV10", "program": "our DFT code", "energy_above_hull_meV_per_atom": 25, "magnetic_order": "none"}, "notes_on_the_results": {"notes": ["Charges from +2 to 0 were calculated, in a supercell of 50 atoms whose images lie 11.0 Å apart. There, at one mean-value k-point, away from Γ, VASP relaxed six defect structures with PBEsol, and then, with r²SCAN+rVV10, the best at each charge that the defect held. A relaxation stops, often at its first step in the second functional, once it is predicted to gain under 4 meV more in the first or 8 meV in the second, and that gain is counted. One that runs out of steps may have up to 50 meV left. The size correction (after Kumagai and Oba) uses a static permittivity of 18 to 26 by axis. Of two sites it is on the one that is lowest at a charge of +2, by 0.18 eV in PBEsol. Its other charges were started only there, and on another site its levels may differ.", "VASP then ran DD-RSH-CAM on two of the defect's structures and on the perfect cell, with the atoms held. Those are the states that were stable in r²SCAN or might become so, and the hybrid hasn't tested any other charge. The valence-band top is the perfect cell's highest level, moved by r²SCAN's step from its k-point to the true top, and the gap of 1.7 eV is DD-RSH-CAM's by our DFT code. DD-RSH-CAM's share of exact exchange falls from 100% at short range to 13% at long range, which is the inverse of the crystal's electronic permittivity, and is half way between at 0.4 Å.", "As the Fermi level rises through the gap, the defect's charge goes from +2 to +1, then 0. (+2/+1) is shallow: no deeper state of its electron was found, and a hydrogen-like model with a calculated band mass of 0.42 free-electron masses binds it by roughly 0.051 eV. (+1/0) is shallow: no deeper state of its electron was found, and a hydrogen-like model with a calculated band mass of 0.42 free-electron masses binds it by roughly 0.013 eV. No negative state was found to be stable in the gap.", "Counting from the valence-band top, the study from r²SCAN+rVV10's energies, in HSE06's gap of 1.4 eV, has (+2/+1) shallow, about 0.051 eV from the conduction-band bottom by a hydrogen-like model; (+1/0) shallow, about 0.013 eV from the conduction-band bottom by a hydrogen-like model.", "At a charge of +2, its 2 nearest Sc (at first 2.72 to 2.80 Å away) move about 0.25 Å outwards, and its 2 nearest Y (at first 2.83 Å away) move about 0.25 Å outwards.", "No run was made at a negative charge, since the search stops where PBEsol shows no level of the defect's own for more electrons, so such a state isn't ruled out.", "The remaining notes are on the crystal's structure and ground state.", "At its size, the gap in r²SCAN+rVV10 is typically 20 to 40% too narrow, by our tests, and can be under half the real one."]}, "run_times": {"this_property": ["Our DFT code, r²SCAN DFPT permittivity and Born charges with their ground state (10 atoms, 4×4×4 k-mesh, further k-points of its own for the field's response): 97 s on 16 vCPUs (Intel Xeon).", "Our DFT code, RPA@r²SCAN dielectric matrix at one q-point with its ground state (10 atoms, 3 k-points, 1,079 empty bands, 150 eV screening cutoff): 24 s on 16 vCPUs (Intel Xeon).", "Our DFT code, DD-RSH-CAM single point (10 atoms, 4×4×4 k-mesh): 4.2 min on 16 vCPUs (Intel Xeon).", "Our DFT code, r²SCAN single point, 2 runs (10 atoms): 8 s (36 k-points) and 21 s (180 k-points) on 4 vCPUs (AMD EPYC).", "Our DFT code, r²SCAN single point with band energies, 3 runs (10 atoms): from 12 s (80 k-points, bands at 4 k-points) to 25 s (36 k-points, bands at 68 k-points) on 4 vCPUs (AMD EPYC), summing to 50 s.", "Our DFT code, HSE06 single point (10 atoms, 4×4×4 k-mesh): 78 s on 16 vCPUs (AMD EPYC).", "Our DFT code, r²SCAN DFPT Γ-point phonons, permittivity and Born charges with their ground state (10 atoms, 4×4×4 k-mesh, further k-points of its own for the field's response): 65 s on 16 vCPUs (AMD EPYC).", "pydefect, finite-size charge corrections, 7 runs: 2 to 3 s each on 4 vCPUs, summing to 17 s.", "Its runs, timed or not, include those on the perfect crystal, and the semilocal search for the defect's structures."]}}